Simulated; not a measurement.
{"formula": "K2SiSe3", "space_group": "C2/m", "property": "spin–orbit splittings at the band edges", "method": {"name": "r²SCAN with spin–orbit coupling", "program": "dft", "known_error": "In our tests on 11 semiconductors with no atom heavier than tellurium, r²SCAN's split-off energies were typically 5% under the measured ones (in Carrier and Wei, arXiv:cond-mat/0403409), while its gaps are usually too narrow, and its spin splittings have had only one test against measurement (Sakano et al., arXiv:1205.3005)."}, "notes": ["The bands, and so the gap, were made self-consistent with spin–orbit coupling, with no atom moved.", "The crystal has an inversion, which with time reversal keeps every level twofold, so no band's spins are split.", "Coordinates of k are in the reciprocal axes of the conventional cell.", "The remaining notes are on the crystal's structure and ground state.", "The gap in r²SCAN+rVV10 is typically 20 to 30% too narrow, by our tests."], "structure": {"cell": {"a": 13.342, "b": 6.889, "c": 9.555, "beta": 124.6}, "sites": [["K", "4i", 0.0866, 0, 0.3713], ["K", "4i", 0.3123, 0, 0.1846], ["Si", "4i", 0.3794, 0, 0.8148], ["Se", "4g", 0, 0.2486, 0], ["Se", "4i", 0.1986, 0, 0.7755], ["Se", "4i", 0.3854, 0, 0.5874]], "relaxed_in": "r²SCAN+rVV10", "starting_structure": "a calculated one, made by putting other elements into a structure from the Materials Project or the Crystallography Open Database and relaxing it with the learned potential PET-OMat"}, "values": {"r²SCAN_gap_without_the_coupling_eV": 2.23, "r²SCAN_gap_with_the_coupling_eV": 2.22, "valence_top_at": "Γ", "conduction_bottom_at": "zone-boundary point k = (1, 0, −0.5)", "valence_spin_splitting_meV": 0, "valence_spin_splitting_coefficient_α_eV_Å": 0, "conduction_spin_splitting_meV": 0, "conduction_spin_splitting_coefficient_α_eV_Å": 0}, "ground_state": {"method": "r²SCAN+rVV10", "program": "dft", "energy_above_hull_meV_per_atom": 0, "magnetic_order": "none"}, "notes_on_the_results": {"notes": ["Without the coupling, neither edge is a threefold level that lies clear of the other bands, so no split-off energy is given."]}, "run_times": {"this_property": ["r²SCAN single point, 2 runs (12 atoms): 18 s (30 k-points) and 31 s (108 k-points) on 4 vCPUs (Intel Xeon).", "r²SCAN single point with band energies (12 atoms, 30 k-points, bands at 62 k-points): 23 s on 16 vCPUs (Intel Xeon).", "r²SCAN single point with band energies (12 atoms, 30 k-points, bands at 11 k-points): 19 s on 4 vCPUs (Intel Xeon).", "r²SCAN+SOC single point with band energies (12 atoms, 30 k-points, with a search for the band edges over many further k-points): 24 s on 16 vCPUs (Intel Xeon).", "Together these used 17 vCPU-minutes."]}}